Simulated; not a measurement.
{"formula": "SrAu2S2", "space_group": "I4_1/amd", "property": "spin–orbit splittings at the band edges", "method": {"name": "r²SCAN with spin–orbit coupling", "program": "dft", "known_error": "In our tests on 11 semiconductors with no atom heavier than tellurium, r²SCAN's split-off energies were typically 5% under the measured ones (in Carrier and Wei, arXiv:cond-mat/0403409), while its gaps are usually too narrow, and its spin splittings have had only one test against measurement (Sakano et al., arXiv:1205.3005)."}, "notes": ["The bands, and so the gap, were made self-consistent with spin–orbit coupling, with no atom moved.", "The crystal has an inversion, which with time reversal keeps every level twofold, so no band's spins are split.", "Coordinates of k are in the reciprocal axes of the conventional cell.", "The remaining notes are on the crystal's structure and ground state.", "The gap in r²SCAN+rVV10 is typically 20 to 30% too narrow, by our tests.", "With spin–orbit coupling a gap in r²SCAN+rVV10 is usually too narrow, so it needn't be nearer the real one than the gap without."], "structure": {"origin_choice": 2, "cell": {"a": 6.139, "c": 12.59}, "sites": [["Sr", "4a", 0, 0.75, 0.125], ["Au", "8d", 0, 0, 0.5], ["S", "8e", 0, 0.25, 0.1123]], "relaxed_in": "r²SCAN+rVV10", "starting_structure": "a calculated one, made by putting other elements into a structure from the Materials Project or the Crystallography Open Database and relaxing it with the learned potential PET-OMat"}, "values": {"r²SCAN_gap_without_the_coupling_eV": 1.84, "r²SCAN_gap_with_the_coupling_eV": 1.65, "valence_top_at": "Γ", "conduction_bottom_at": "near k = (0.03, 0, 1)", "valence_spin_splitting_meV": 0, "valence_spin_splitting_coefficient_α_eV_Å": 0, "conduction_spin_splitting_meV": 0, "conduction_spin_splitting_coefficient_α_eV_Å": 0}, "ground_state": {"method": "r²SCAN+rVV10", "program": "dft", "energy_above_hull_meV_per_atom": 6, "magnetic_order": "none"}, "notes_on_the_results": {"notes": ["Without the coupling, neither edge is a threefold level that lies clear of the other bands, so no split-off energy is given."]}, "run_times": {"this_property": ["r²SCAN single point, 2 runs (10 atoms): 11 s (36 k-points) and 11 s (144 k-points) on 4 vCPUs (AMD EPYC).", "r²SCAN single point with band energies, 2 runs (10 atoms, 36 k-points): 9 s (bands at 19 k-points) and 16 s (bands at 49 k-points) on 4 vCPUs (AMD EPYC).", "r²SCAN+SOC single point with band energies (10 atoms, 36 k-points, with a search for the band edges over many further k-points): 15 s on 16 vCPUs (AMD EPYC).", "Together these used 7.1 vCPU-minutes."]}}